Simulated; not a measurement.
{"formula": "Y2AuC", "space_group": "P6_3/mmc", "property": "orbital make-up of the electronic states", "method": {"name": "r²SCAN, with Löwdin's projections of the states", "program": "our DFT code", "known_error": "In our tests on 61 crystals, our DFT code and VASP agreed within 0.05 eV on a centre and 1 point on a share nine times in ten, but another choice of orbitals often changes a share by 10 to 60% of itself, and typically moves a centre by 0.1 eV, or by 0.3 for an early metal's d and 0.7 for a metal's p."}, "notes": ["Our DFT code projects the states on free atoms' orbitals, made orthogonal by Löwdin's method, and our own script averages over energy, so counts and shares are approximate.", "A shell's centre is the mean energy of the middle 80% of its filled states, over all its element's atoms, and its marks are the means around their 10% and 90% points. Its count includes its share of the bonds, so a formally empty shell has one too.", "Energies are from the Fermi level, and states are counted down to −12 eV, or −17 for Y 4d and C 2p. A shell may have gaps between its marks, so its centre is a mean and needn't be a level. Weight in a distant band can pull a mark far out, and the centre too.", "Densities of states are of both spins, and are converged to about 5%, except beside narrow peaks and in dips. Those at the Fermi level are averaged over about 0.1 eV, so beside a steep edge they take in its tail.", "The rest of the states lies in shells that aren't named, such as most elements' outer s, or in no orbital, as between the atoms. Most metals' empty p shells aren't projected on, so their neighbours' counts and shares take in part of that weight.", "The d shell of Y is wide enough to take in part of the neighbours' states, so its weight in the filled states and at the Fermi level can be too high.", "These states are calculated without spin–orbit coupling, which would split Au 5d."], "structure": {"cell": {"a": 3.704, "c": 13.837}, "sites": [["Y", "4f", "1/3", "2/3", 0.596], ["Au", "2c", "1/3", "2/3", 0.25], ["C", "2a", 0, 0, 0]], "relaxed_in": "r²SCAN", "starting_structure": "a calculated one from the Open Quantum Materials Database"}, "values": {"filled_shells": {"Y 4d": {"electrons_per_atom": 2.0, "centre_eV": null, "lower_mark_eV": null, "upper_mark_eV": -0.3}, "Au 5d": {"electrons_per_atom": 9.6, "centre_eV": -5.12, "lower_mark_eV": -5.5, "upper_mark_eV": -4.3}, "C 2p": {"electrons_per_atom": 3.4, "centre_eV": -1.89, "lower_mark_eV": -2.9, "upper_mark_eV": -1.5}}, "states_at_the_fermi_level_per_eV_per_atom": 0.64, "mean_states_per_eV_per_atom_in_ranges_from_the_fermi_level": {"−1.5 to 0 eV": 0.28, "−0.3 to 0 eV": 0.53, "0 to 0.3 eV": 0.72, "0 to 1.5 eV": 0.61}, "shares_at_the_fermi_level_percent": {"Y 4d": 71, "C 2p": 6, "Au 5d": 2, "the rest": 21}, "states_at_the_fermi_level_per_eV_per_atom_of_its_element": {"Y 4d": 0.91, "Au 5d": 0.045, "C 2p": 0.16}}, "ground_state": {"method": "r²SCAN", "program": "our DFT code", "energy_above_hull_meV_per_atom": 82, "magnetic_order": "none"}, "notes_on_the_results": {"notes": ["Part of Y 4d lies far down, among the s bands, which pull its lower mark down to −7.5 eV, and can pull its centre too, which comes out at −2.63 eV, so neither is given as a value.", "Within 1.5 eV of the Fermi level the density of states, per eV and atom and averaged over about 0.1 eV, is highest (2.31) at the lower end of that range. Unaveraged, it is under 0.002, as in a gap or a very light band, from about −1.38 to −1.08 eV."]}, "run_times": {"this_property": ["Our DFT code, r²SCAN single point with density of states (8 atoms, 363 k-points, 2,000-point k-mesh for the density of states): 50 s on 4 vCPUs (Intel Xeon)."]}}